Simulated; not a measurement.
{"material": "amorphous Si₄₃H₂₇N₁₉C₁₁ at 2.279 g/cm³", "family": "covalent amorphous films", "design": {"base": "Si", "second": "H", "second_percent": 27, "third": "N", "third_percent": 19, "fourth": "C", "fourth_percent": 11, "packing": 93}, "nominal_atomic_percent": {"C": 11.0, "H": 27.0, "N": 19.0, "Si": 43.0}, "method": "One cell of this glass, which learned potentials quenched from the melt and DFT then relaxed. One cell's values scatter about the glass's. Springs hindered gas molecules from forming while it was hot, and where there is Si they also hinder any O from bonding to C or H. The density is an input. So fast a quench leaves far more dangling bonds than a real film has, and the composition may really crystallise or unmix. VASP then calculated the cells in r²SCAN+rVV10 at one k-point, without spin. A cell counts as relaxed if no force is over 0.15 eV/Å. A learned potential proposes how the ions follow a strain or a field, and directions in which it slides are pinned. That can leave one cell's modulus a fifth too high. The moduli are Voigt's averages, an upper bound. Neighbours are counted within 0.4 Å of the sum of their covalent radii but not across four-membered rings, and their means are over the atoms other than hydrogen. The mean bond length averages each kind of bond's median, and leaves out bonds to hydrogen. The formation energy is from the elements' crystals and molecules, whose runs had their own cutoff and k-meshes, with no correction. The electrons' responses are plain r²SCAN's. The spectrum is of independent electrons on a finer mesh, with the empty bands raised by HSE06's shift. The index is at 633 nm, from ε∞ in a finite field, with that spectrum's dispersion. A defect's absorption can pull a cell's index below √ε∞.", "check_against_measurements": {"summary": "Against measurements on deposited films, at their measured densities, this method's mean error, and its root-mean-square error in a change, were: Young's modulus 15% high and 31% (9 cases, and 4 with no value); index 31% high and 76% (10 cases, and 7 with no value); dielectric constant κ 4% low and 23% (13 cases, and 1 with no value). Over amorphous materials of all sorts, they were 1% high and 2% for 50 bond lengths, and 1% high and 13% for 53 coordination numbers. The index did no better than predicting no change. No formation energy or thermal conductivity was compared.", "properties": {"Young's modulus": {"bar": "missed, with an error in a change of 31%, against a bar of 22% and 143% for predicting no change", "least_change_taken_as_resolved": "37%"}, "dielectric constant κ": {"bar": "missed, with an error in a change of 23%, against a bar of 15% and 40% for predicting no change", "least_change_taken_as_resolved": "27%"}, "mean bond length": {"bar": "missed, with an error in a change of 2.7% among films, against a bar of 2% and 22% for predicting no change", "least_change_taken_as_resolved": "4%"}, "mean coordination number": {"bar": "missed, with an error in a change of 13% (15% among films), against a bar of 10% and 69% for predicting no change", "least_change_taken_as_resolved": "17%"}}, "failed": {"refractive index": "an error in a change of 76%, against a bar of 3.5% and 18% for predicting no change"}}, "atoms_in_the_cell": {"C": 14, "H": 33, "N": 23, "Si": 53}, "density_g_per_cm3": 2.279, "youngs_modulus_gpa": 125.166, "mean_coordination": 3.722, "mean_bond_length_angstrom": 1.97, "formation_energy_ev_per_atom": -0.255, "pressure_gpa": 0.747, "bulk_modulus_gpa": 82.716, "shear_modulus_gpa": 50.155, "hse06_gap_between_levels_at_gamma_ev": 0.488, "failures": ["It gave no response to a field. Its ε∞ was very uneven or far too large, as a level in the gap can make it, and is left out."], "structure_from_the_learned_potential": {"cubic_cell_side_angstrom": 11.36, "positions_angstrom": {"C": [[9.904, 7.45, 0.634], [3.996, 6.116, 4.348], [10.915, 1.894, 9.134], [3.07, 9.744, 11.159], [2.647, 8.427, 0.581], [11.166, 3.083, 10.021], [8.571, 6.872, 0.14], [2.896, 8.264, 2.152], [10.053, 3.448, 2.9], [9.688, 4.356, 1.686], [5.871, 8.116, 3.225], [5.073, 4.982, 4.524], [3.316, 1.628, 4.703], [0.744, 5.99, 2.254]], "H": [[4.611, 10.332, 2.931], [8.661, 6.507, 10.474], [0.526, 2.862, 10.814], [3.875, 2.061, 5.534], [9.102, 3.049, 3.273], [6.224, 2.739, 3.787], [5.352, 0.853, 2.238], [8.302, 5.992, 0.722], [10.678, 1.026, 9.761], [1.59, 5.33, 2.065], [9.357, 3.736, 0.851], [8.767, 4.845, 2.023], [0.59, 6.752, 8.768], [3.82, 11.124, 6.7], [5.609, 8.613, 4.158], [0.189, 3.932, 9.459], [10.031, 5.306, 8.892], [10.262, 3.428, 10.52], [10.348, 4.102, 3.729], [4.258, 8.817, 6.982], [10.902, 4.145, 5.932], [3.547, 10.436, 0.497], [6.553, 7.301, 3.498], [3.68, 3.867, 6.493], [7.697, 1.544, 3.505], [1.561, 8.339, 0.442], [2.592, 0.944, 5.135], [8.457, 7.579, 4.894], [4.024, 1.037, 4.119], [4.726, 4.188, 5.207], [11.335, 5.379, 11.035], [0.273, 5.558, 3.139], [9.758, 1.359, 0.417]], "N": [[1.756, 4.133, 4.597], [1.43, 2.728, 7.094], [2.08, 0.587, 9.23], [9.906, 10.059, 0.524], [1.02, 8.644, 7.012], [1.352, 7.349, 4.557], [0.337, 9.664, 9.658], [9.392, 11.24, 5.409], [0.841, 0.302, 0.288], [9.637, 9.772, 7.783], [1.927, 5.72, 6.747], [3.269, 1.634, 0.403], [1.442, 2.296, 2.42], [0.354, 0.028, 7.143], [2.155, 11.022, 2.559], [3.91, 3.412, 2.606], [0.514, 10.232, 4.732], [0.078, 1.773, 4.835], [10.811, 0.373, 2.579], [0.132, 8.925, 2.467], [7.835, 0.64, 3.069], [3.062, 9.455, 4.809], [8.623, 9.372, 2.977]], "Si": [[8.902, 11.217, 7.107], [3.324, 3.82, 9.421], [2.496, 4.115, 7.337], [3.815, 3.256, 0.891], [2.223, 5.845, 5.015], [6.88, 0.208, 10.957], [1.252, 7.639, 2.835], [6.556, 0.19, 7.359], [7.278, 3.975, 10.214], [9.375, 1.919, 8.087], [8.647, 4.957, 8.46], [8.336, 10.716, 4.124], [5.161, 0.268, 9.294], [9.885, 8.895, 1.846], [3.256, 9.832, 3.111], [1.999, 0.982, 1.409], [0.967, 1.355, 8.104], [11.235, 1.994, 3.108], [1.549, 10.712, 10.381], [0.031, 9.817, 7.912], [5.426, 6.41, 5.63], [3.324, 6.893, 11.002], [8.712, 8.811, 8.922], [10.576, 0.222, 0.86], [6.612, 0.135, 1.931], [1.468, 8.907, 5.352], [6.988, 7.87, 0.285], [4.248, 9.907, 5.962], [4.33, 7.153, 2.745], [10.313, 8.918, 10.636], [2.591, 2.935, 3.59], [10.796, 5.799, 0.989], [3.645, 7.53, 8.82], [5.382, 6.278, 7.957], [7.637, 6.977, 7.996], [7.337, 7.75, 5.856], [5.259, 6.342, 0.744], [3.326, 1.577, 9.961], [5.491, 4.093, 8.736], [4.344, 9.51, 9.73], [11.118, 0.19, 5.512], [0.637, 3.207, 5.631], [0.58, 10.488, 3.049], [6.629, 2.523, 7.373], [6.745, 9.465, 10.017], [6.533, 10.002, 5.596], [7.607, 1.825, 9.554], [6.028, 4.158, 0.808], [1.607, 7.134, 7.759], [2.406, 4.815, 11.235], [5.517, 3.867, 3.114], [7.007, 9.171, 2.199], [8.585, 3.563, 6.587]]}}, "structure_relaxed_by_dft": {"cubic_cell_side_angstrom": 11.36, "positions_angstrom": {"C": [[9.907, 7.429, 0.639], [3.998, 6.115, 4.346], [10.918, 1.93, 9.123], [3.069, 9.72, 11.166], [2.617, 8.412, 0.588], [11.161, 3.105, 10.032], [8.579, 6.847, 0.114], [2.88, 8.258, 2.156], [10.049, 3.452, 2.906], [9.663, 4.371, 1.707], [5.851, 8.143, 3.217], [5.088, 4.977, 4.506], [3.33, 1.611, 4.715], [0.738, 5.978, 2.278]], "H": [[4.607, 10.34, 2.96], [8.688, 6.533, 10.432], [0.509, 2.857, 10.835], [3.888, 2.056, 5.545], [9.107, 3.054, 3.311], [6.289, 2.742, 3.785], [5.34, 0.846, 2.241], [8.322, 5.922, 0.637], [10.663, 1.044, 9.731], [1.608, 5.341, 2.084], [9.301, 3.757, 0.875], [8.76, 4.891, 2.066], [0.598, 6.735, 8.794], [3.84, 11.148, 6.684], [5.58, 8.657, 4.146], [0.212, 3.95, 9.476], [10.039, 5.301, 8.823], [10.241, 3.454, 10.506], [10.385, 4.1, 3.732], [4.286, 8.841, 6.972], [10.919, 4.184, 5.911], [3.54, 10.43, 0.502], [6.534, 7.316, 3.489], [3.715, 3.875, 6.511], [7.707, 1.566, 3.473], [1.523, 8.345, 0.455], [2.6, 0.923, 5.139], [8.465, 7.585, 4.87], [4.047, 1.028, 4.124], [4.727, 4.185, 5.186], [0.027, 5.368, 11.07], [0.272, 5.554, 3.173], [9.744, 1.382, 0.403]], "N": [[1.777, 4.124, 4.599], [1.436, 2.748, 7.101], [2.081, 0.58, 9.23], [9.898, 10.063, 0.515], [1.003, 8.637, 7.023], [1.351, 7.34, 4.571], [0.327, 9.657, 9.663], [9.375, 11.241, 5.428], [0.833, 0.291, 0.284], [9.615, 9.787, 7.81], [1.946, 5.722, 6.756], [3.26, 1.628, 0.392], [1.447, 2.282, 2.429], [0.35, 0.036, 7.161], [2.141, 11.012, 2.554], [3.932, 3.372, 2.619], [0.497, 10.237, 4.738], [0.074, 1.777, 4.842], [10.802, 0.377, 2.572], [0.113, 8.918, 2.482], [7.829, 0.647, 3.057], [3.037, 9.452, 4.813], [8.616, 9.383, 2.974]], "Si": [[8.873, 11.231, 7.131], [3.332, 3.812, 9.424], [2.518, 4.126, 7.339], [3.819, 3.238, 0.905], [2.236, 5.838, 5.021], [6.905, 0.219, 10.95], [1.246, 7.634, 2.845], [6.527, 0.157, 7.366], [7.319, 4.007, 10.25], [9.369, 1.946, 8.067], [8.644, 4.945, 8.422], [8.333, 10.731, 4.126], [5.166, 0.261, 9.321], [9.87, 8.894, 1.845], [3.246, 9.829, 3.113], [1.993, 0.969, 1.406], [0.974, 1.366, 8.112], [11.228, 1.993, 3.111], [1.552, 10.7, 10.379], [0.02, 9.822, 7.918], [5.443, 6.398, 5.617], [3.303, 6.89, 10.989], [8.704, 8.792, 8.932], [10.564, 0.235, 0.847], [6.606, 0.145, 1.916], [1.445, 8.905, 5.36], [7.014, 7.863, 0.3], [4.234, 9.918, 5.946], [4.324, 7.157, 2.752], [10.31, 8.916, 10.638], [2.602, 2.919, 3.6], [10.796, 5.787, 1.012], [3.654, 7.536, 8.814], [5.388, 6.261, 7.943], [7.643, 6.977, 7.989], [7.34, 7.748, 5.834], [5.24, 6.372, 0.74], [3.338, 1.56, 9.953], [5.519, 4.057, 8.734], [4.353, 9.514, 9.724], [11.107, 0.198, 5.528], [0.633, 3.219, 5.633], [0.562, 10.488, 3.052], [6.643, 2.481, 7.384], [6.765, 9.456, 10.024], [6.517, 9.989, 5.55], [7.655, 1.854, 9.581], [6.007, 4.187, 0.788], [1.61, 7.133, 7.777], [2.434, 4.79, 11.231], [5.541, 3.842, 3.111], [6.998, 9.181, 2.201], [8.548, 3.545, 6.531]]}}, "run_times": ["melt and quenches on learned NEPs in LAMMPS, and an anneal on PET-MAD-S 1.6, 6 runs (121 to 126 atoms): 3,084 to 5,744 s each on 4 vCPUs (AMD EPYC, Intel Xeon).", "r²SCAN+rVV10 relaxation in VASP, 6 runs (121 to 126 atoms): 533 to 1,342 s each on 16 vCPUs (AMD EPYC).", "r²SCAN response to a field in VASP, 4 runs (121 to 126 atoms): 1,232 to 2,595 s each on 16 vCPUs (AMD EPYC).", "r²SCAN+rVV10 force constants in VASP, 4 runs (121 to 126 atoms): 669 to 836 s each on 16 vCPUs (AMD EPYC).", "r²SCAN+rVV10 elastic constants in VASP, 6 runs (121 to 126 atoms): 777 to 1,576 s each on 16 vCPUs (AMD EPYC, Intel Xeon).", "HSE06 levels in VASP, 4 runs (121 to 126 atoms): 119 to 149 s each on 16 vCPUs (AMD EPYC, Intel Xeon).", "r²SCAN optical spectrum in VASP, 4 runs (121 to 126 atoms): 417 to 597 s each on 16 vCPUs (AMD EPYC, Intel Xeon)."]}